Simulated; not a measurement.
{"formula": "Li2PdO2", "space_group": "Immm", "property": "point defect", "of": {"defect": "interstitial Li"}, "method": {"name": "r²SCAN supercell at one k-point, searched from several starting structures in PBEsol, corrected for its size, and set against HSE06's band edges", "program": "VASP 6.6.1, with our DFT code for the band edges and the permittivity, and pydefect 0.10.1 for the correction"}, "notes": ["Charges from +1 to −1 were calculated, in a supercell of 80 atoms whose images lie 9.6 Å apart. There, at one mean-value k-point, away from Γ, VASP relaxed seven defect structures with PBEsol, and then, with r²SCAN, the best at each charge that the defect held. A relaxation stops, often at its first step in the second functional, once it is predicted to gain under 4 meV more in the first or 8 meV in the second, and that gain is counted. One that runs out of steps may have up to 50 meV left. The size correction (after Kumagai and Oba) uses a static permittivity of 5.7 to 14.4 by axis.", "O₂ is taken as no richer than at 1000 K and 1 bar, and all else is at 0 K.", "Each charge's spin was chosen at a k-point that splits degenerate levels, and in PBEsol unless another came close there, so a higher one may be the true one. Only its likeliest places were calculated, so a lower one may have been missed. Only the nearest neighbours are listed, so longer bonds may be left out. In such a compound of Pd, HSE06's gap may be too wide as well as too narrow, and the levels' depths err with it. The edges' error also passes into the formation energies of charged states, and of those with a shallow or localised carrier.", "The remaining notes are on the crystal's structure and ground state.", "In our tests on compounds of Rh, Ir, Pd, Pt or Au with oxygen or a halogen, the gap in r²SCAN was typically 30 to 50% narrower than HSE06's, which may itself be too wide."], "caution": "Some of these results are doubtful; see the notes after them.", "structure": {"cell": {"a": 2.991, "b": 3.743, "c": 9.203}, "sites": [["Li", "4i", 0, 0, 0.2992], ["Pd", "2a", 0, 0, 0], ["O", "4j", 0.5, 0, 0.1509]], "relaxed_in": "r²SCAN", "starting_structure": "a measured one from the Crystallography Open Database"}, "values": {"host_band_gap_eV": 3.2, "stable_charges": [1, 0], "further_charges_may_be_stable": true, "transition_levels": [{"charges": "+1/0", "above_valence_band_eV": 2.16, "below_conduction_band_eV": 1.04, "kind": "electron localised at the defect"}], "formation_energy_with_fermi_level_at_valence_band_top_eV": {"+1": 0.12, "0": 2.28}, "formation_energy_with_fermi_level_in_mid_gap_eV": 1.71, "growth_for_these_energies": {"favours_the_defect": "most", "chemical_potentials_from_elements_at_0_K_eV": {"Li": -2.2}, "in_equilibrium_with": ["elemental Pd", "solid Li₂O from the Materials Project"]}, "opposite_growth": {"chemical_potentials_from_elements_at_0_K_eV": {"Li": -2.52}, "in_equilibrium_with": ["solid Li₂PdO₃ from the Materials Project", "solid LiPd₃O₄ (structure by analogy)"], "adds_to_formation_energy_eV": 0.32}, "unpaired_electrons": {"+1": 0, "0": 1}, "capture_of_a_carrier": {"charge_before": 0, "captures": "hole", "zero_phonon_line_eV": 2.16, "relaxation_energy_eV": 0.81, "mean_phonon_energy_meV": 63, "huang_rhys_factor": 12.9, "classical_barrier_to_nonradiative_capture_eV": 0.57, "emission_peak_if_radiative_eV": 1.35, "emission_width_at_300_K_eV": 0.58}}, "ground_state": {"method": "r²SCAN", "program": "our DFT code", "energy_above_hull_meV_per_atom": 0, "magnetic_order": "none"}, "notes_on_the_results": {"notes": ["Aligned by the mean electrostatic potential, HSE06's valence-band top lies 0.96 eV below r²SCAN's, and its conduction-band bottom 0.66 eV above r²SCAN's, whose gap is 1.57 eV with the supercell's settings. Unless it is said below, a deep level stays put while those edges move, so its depth changes by that edge's shift.", "At the level (+1/0) the electron is localised on a single Pd (one with 4 O neighbours). Its energy is taken from the orbital that it fills, in the distorted cell with that orbital empty, since r²SCAN would spread it out, and moves with the conduction-band bottom from r²SCAN to HSE06.", "At a charge of +1, it has 2 Li at 2.19 Å, 4 O at 2.20 Å and 4 Pd at 2.43 Å. At a charge of −1, with two unpaired electrons and 63% of the atoms' spin on two Pd, it has 2 Li at 2.18 Å, 4 O at 2.23 Å and 4 Pd at 2.45 to 2.49 Å. At a charge of 0 the defect has the localised electron. 57% of its orbital is on one Pd, with 34% in all on four O nearby. The Pd's 4 bonds to O, of 2.02 to 2.06 Å, lengthen by 0.12 Å.", "From its element at 0 K, whatever else that would form, it costs 2.20 eV less.", "At a charge of 0 the defect can capture a hole from the valence-band top, which frees 2.16 eV. The atoms then move, by 1.8 amu^½ Å in mass-weighted distance, and give 0.81 eV to phonons, so the emission peaks at 1.35 eV. Of that relaxation, 0.20 eV is the correction for the cell's size, mostly for the ions' polarisation beyond it. The motion and its forces are only those within the cell. By the forces that set off that motion, the phonons' mean energy is 63 meV, and so the Huang–Rhys factor is 13. That makes the band 0.53 eV wide at half its height in the cold, and 0.58 eV at 300 K. The two states' parabolas cross 0.57 eV up, which is the classical barrier to capture without light. Any error in HSE06's gap passes into these energies. Stiff modes rule the phonons' mean energy, so the Huang–Rhys factor is a lower bound. The hole is taken from its band's edge, though by this method it first traps itself in this crystal, by perhaps 0.23 eV, which would lower the zero-phonon line by as much. In our tests in GaN, this method's emission peaks were 0.15 to 0.9 eV too low.", "At a charge of −1 the defect has more electrons than its kind usually holds. The extra electrons may be trapped on the host's atoms beside it, and no run shows whether they would be lower if trapped far away.", "At a charge of −1, but for the move of the conduction-band bottom to HSE06's, electrons are bound hardly more deeply than in the perfect crystal, if at all, and may lie on the host. So that charge isn't counted. By this method an electron also traps itself in the perfect crystal, by 0.45 eV, so no more than the rest of its depth binds it to the defect. Whether a charge more negative than 0 is stable isn't known, since that turns on an energy that this method can't give.", "These numbers aren't settled, and are only for information. With the Fermi level at the valence-band top, the formation energy came out at 5.00 eV at a charge of −1. Counted from the valence-band top, the runs put the level (0/−1) at 2.72 eV."], "on_the_method": {"known_error": "This sort of defect wasn't checked systematically, but donors' levels deeper than 0.1 eV were 0.4 eV from measured ones on average, and anion vacancies' 0.6 eV; formation energies were 0.5 eV off for Schottky and Frenkel pairs, nearly all in halides, and a like calculation of neutral oxygen vacancies was 0.8 eV off."}}, "run_times": {"this_property": ["Our DFT code, r²SCAN single point (5 atoms, 200 k-points): 5 s on 4 vCPUs (AMD EPYC).", "Our DFT code, HSE06 single point with band energies (5 atoms, 243 k-points, bands at 6 k-points): 20 s on 16 vCPUs (AMD EPYC).", "Our DFT code, r²SCAN single point with band energies (5 atoms, 384 k-points, bands at 4 k-points): 7 s on 4 vCPUs (AMD EPYC).", "Our DFT code, r²SCAN DFPT Γ-point phonons, permittivity and Born charges with their ground state (5 atoms, 320 k-points, further k-points of its own for the field's response): 16 s on 16 vCPUs (AMD EPYC).", "pydefect, finite-size charge corrections, 12 runs: 2 to 5 s each on 4 vCPUs (AMD EPYC), summing to 38 s.", "Its runs, timed or not, include those on the perfect crystal, and any on an element, but not those behind its hull of competing phases."]}}